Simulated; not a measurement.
{"formula": "TlBa2PuO6", "space_group": "C2/m", "property": "magnetic ground state among collinear orders", "method": {"name": "r²SCAN+U (U = 1 eV on Pu)", "program": "dft", "known_error": "Our tests don't give its error for the magnetic order of a compound of Np or Pu, and it can choose the wrong order, or give one to a crystal that really has none."}, "notes": ["The moments are spins alone, and a site's is that within a sphere whose radius is about 0.4 of its atom's shortest bond.", "A label such as O1 counts that element's sites, in the structure's order.", "The values with spin–orbit coupling rest on a further run, with no atom moved and the spins started along c. All the others leave it out. A small change in an actinide's spin doesn't show that the coupling matters little.", "The moments on plutonium are the spins alone, without the orbital moment, which opposes the spin and is usually as large or larger. The real moments on plutonium, and their order, may be quite different, or they may vanish.", "With spin–orbit coupling a gap in r²SCAN+U is usually too narrow, so it needn't be nearer the real one than the gap without."], "caution": "Some of these results are doubtful; see the notes after them.", "values": {"magnetic_order": "antiferromagnetic", "kind_of_order_is_decided_in_this_method": true, "net_moment_μB_per_formula_unit": 0.0, "site_moments_μB": {"Pu": [1.32, -1.32], "O1": [0.08, -0.08], "O2": [0.08, -0.08]}, "with_spin_orbit": {"sizes_of_spin_moments_μB": {"Pu": 1.2}}, "without_it_on_the_same_k_points": {"sizes_of_spin_moments_μB": {"Pu": 1.32}}, "list_of_orders": [{"order": "the ground state's order (spins opposed in none of the Pu–Pu pairs at 6.19 Å, none at 6.23 Å and all at 6.46 Å)", "energy_meV_per_magnetic_atom": -8.0}, {"order": "spins opposed in none of the Pu–Pu pairs at 6.19 Å, all at 6.23 Å and all at 6.46 Å", "energy_meV_per_magnetic_atom": -6.8}, {"order": "spins opposed in all of the Pu–Pu pairs at 6.19 Å, half at 6.23 Å and none at 6.46 Å", "energy_meV_per_magnetic_atom": -5.9}, {"order": "spins opposed in all of the Pu–Pu pairs at 6.19 Å, half at 6.23 Å and all at 6.46 Å", "energy_meV_per_magnetic_atom": -2.7}, {"order": "parallel spins", "energy_meV_per_magnetic_atom": 0}]}, "structure": {"cell": {"a": 10.807, "b": 6.185, "c": 6.457, "beta": 123.22}, "sites": [["Tl", "2a", 0, 0, 0], ["Ba", "4i", 0.2468, 0, 0.7322], ["Pu", "2d", 0, 0.5, 0.5], ["O", "4i", 0.2982, 0, 0.1867], ["O", "8j", 0.0685, 0.2736, 0.3608]], "relaxed_in": "r²SCAN+U (U = 1 eV on Pu)", "starting_structure": "a calculated one from the Alexandria database"}, "ground_state": {"method": "r²SCAN+U", "program": "dft", "energy_above_hull_meV_per_atom": 60}, "notes_on_the_results": {"notes": ["By their coarse meshes of k-points, the list's energies can be several meV off.", "Spins are parallel out to 6.23 Å, and opposed in all of the Pu–Pu pairs at 6.46 Å and in all at 6.50 Å. The spins form alternating (001) layers, 5.4 Å apart. With its spins parallel, the net moment is 1.00 μB per formula unit, which counts the spin outside the spheres too.", "This is the lowest state found from seven collinear starts. The list's distances and energies, per Pu, are from rougher runs with fewer k-points, on the structure relaxed from parallel spins. With the full k-points, and relaxed only where that promised a gain, this state lies 7.9 meV per Pu below parallel spins. Relaxing this order promised next to no gain, so its structure is the one to which the parallel start relaxed. The list leaves out further states, from −2.6 up.", "The electrons with a U may settle in several states, and this is the lowest that a search found in this cell."]}}